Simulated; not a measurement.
{"formula": "Pd3Te4", "space_group": "C2/m", "property": "surface energy and work function", "of": {"face": "(2 0 -1)", "termination": "Te, with Pd at 0.30 Å beneath it as cut"}, "method": {"name": "r²SCAN on a slab", "program": "dft", "known_error": "In our r²SCAN tests, work functions were 0.2 eV too low on average and up to 0.7 (37 faces of 16 crystals), and five elements' mean surface energies within 21% of measurement; compounds' are untested."}, "notes": ["The surface stress is rough: in our test on one face of a metal, it went from 0.8 to 1.9 N/m with the mesh and the thickness.", "The cut breaks 7.2 Pd–Te (2.76 Å) bonds per nm², for the two new faces together.", "The slab is bare and stoichiometric. A learned potential (PET-OMat) chose its cut and starting positions, from which r²SCAN relaxed it. A reconstruction may have been missed, and no other thickness was tried.", "The values leave out spin–orbit coupling."], "caution": "Some of these results are doubtful; see the notes after them.", "values": {"surface_energy_J_per_m2": 0.26, "work_function_eV": 4.87, "tensile_surface_stress_averaged_over_directions_N_per_m": 1.1, "outer_atoms_move_out_from_slab_middle_A": {"Te": -0.05}}, "structure": {"cell": {"a": 13.255, "b": 4.177, "c": 7.005, "beta": 121.46}, "sites": [["Pd", "2a", 0, 0, 0], ["Pd", "4i", 0.259, 0, 0.2745], ["Te", "4i", 0.1178, 0, 0.4598], ["Te", "4i", 0.3651, 0, 0.0241]], "relaxed_in": "r²SCAN", "starting_structure": "a calculated one from the Alexandria database", "slab": {"atoms": 21, "thickness_A": 17.8, "surface_cell": {"a": 4.18, "b": 6.99, "gamma": 72.6}}}, "ground_state": {"method": "r²SCAN", "program": "dft", "energy_above_hull_meV_per_atom": 12, "magnetic_order": "none"}, "notes_on_the_results": {"notes": ["The atoms of so soft a crystal can stay where the learned potential left them, with forces under the limit, so the outer atoms' moves are unsure.", "The remaining notes are on the crystal's structure and ground state.", "Learned potentials relaxed some other structures of this formula and put them higher, and DFT didn't calculate them, so one may still be lower."]}, "run_times": {"this_property": ["The learned potential PET-OMat, first guess at the structure, which DFT may not use (7 atoms): 11 s on 4 vCPUs (AMD EPYC).", "The learned potential PET-OMat, screening and relaxations of candidate slabs, 3 runs (at most 112 atoms): from 40 s (1 face) to 4.0 min (16 faces) on 16 vCPUs (AMD EPYC), summing to 5.5 min.", "r²SCAN relaxation in a fixed cell (21 atoms, 54 k-points, cell with vacuum, 5 steps): 28 s on 16 vCPUs (AMD EPYC).", "r²SCAN single point (21 atoms, 104 k-points, cell with vacuum): 4 s on one H100 GPU.", "r²SCAN single point, 2 runs (7 atoms): 67 s (1,144 k-points) and 73 s (1,248 k-points) on 4 vCPUs (Intel Xeon 6975P-C).", "r²SCAN relaxation in a fixed cell, 3 runs (cell with vacuum): from 45 s (21 atoms, 81 k-points, 5 steps) to 3.2 min (42 atoms, 30 k-points, 6 steps) on 16 vCPUs (AMD EPYC), summing to 4.9 min.", "r²SCAN single point, 5 runs: from 27 s (7 atoms, 1,144 k-points) to 3.3 min (42 atoms, 56 k-points, cell with vacuum) on 16 vCPUs, summing to 6.9 min.", "Together these used 4.9 vCPU-hours and 4 s of an H100.", "These runs were for 4 cuts of its faces together."]}}